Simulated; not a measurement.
{"formula": "Ni2Co3Te3O16", "space_group": "Cm", "property": "Bader charges", "method": {"name": "r²SCAN+U (U = 2.4 eV on Ni and 2.3 eV on Co), with Bader's analysis of the density", "program": "our DFT code", "known_error": "In our tests on over 100 crystals, our DFT code's and VASP's mean charges of an element differed by 0.01 e in the median, and by about 0.3 e at most, in perchlorates, where our DFT code's match a calculation with all the electrons."}, "notes": ["Sites are numbered by element in the order of the structure's list, and are given only where an element's atoms differ by 0.05 e or more.", "A Bader charge is not an oxidation state: in a salt it's usually smaller, and in an alloy it also counts how the atoms share the space.", "Our own script averages the atoms' charges, and gives any maximum of the density on a bond between two like atoms of a non-metal or metalloid to those atoms.", "The values leave out spin–orbit coupling.", "The remaining notes are on the crystal's structure and ground state.", "In our tests on oxides, the gap in r²SCAN with a U missed measured ones by 0.5 eV on average, and was about as often too wide as too narrow.", "r²SCAN+U can choose the wrong magnetic order, or give one to a crystal that really has none."], "caution": "The crystal's structure or ground state is in some doubt; see the notes after the results.", "values": {"mean_charges_e": {"Ni": 1.39, "Co": 1.57, "Te": 3.32, "O": -1.09}, "charges_of_unlike_sites_e": {"Co1": 1.41, "Co2": 1.64, "Te1": 3.28, "Te2": 3.34, "O1": -0.87, "O2": -1.17, "O3": -1.18, "O4": -0.93, "O5": -0.99, "O6": -1.18, "O7": -1.2, "O8": -0.97, "O9": -1.19, "O10": -1.09, "O11": -1.16, "O12": -1.03}, "mean_basin_volumes_Å3": {"Ni": 9.1, "Co": 7.8, "Te": 8.9, "O": 12.8}}, "structure": {"cell": {"a": 10.228, "b": 5.91, "c": 9.033, "beta": 90.56}, "sites": [["Ni", "2a", 0, 0, 0], ["Ni", "2a", 0.323, 0, 0.5148], ["Co", "2a", 0.4827, 0, 0.227], ["Co", "4b", 0.065, 0.2487, 0.7269], ["Te", "2a", 0.8153, 0, 0.7287], ["Te", "4b", 0.2332, 0.2489, 0.2321], ["O", "2a", 0.1289, 0, 0.8317], ["O", "2a", 0.1639, 0, 0.3572], ["O", "2a", 0.3037, 0, 0.1091], ["O", "2a", 0.4927, 0, 0.6306], ["O", "2a", 0.6487, 0, 0.8363], ["O", "2a", 0.6591, 0, 0.3463], ["O", "2a", 0.8134, 0, 0.1174], ["O", "2a", 0.9818, 0, 0.6167], ["O", "4b", 0.0784, 0.2531, 0.1202], ["O", "4b", 0.2268, 0.2594, 0.6227], ["O", "4b", 0.3825, 0.2302, 0.3533], ["O", "4b", 0.4145, 0.2774, 0.8463]], "relaxed_in": "r²SCAN+U (U = 2.4 eV on Ni and 2.3 eV on Co)", "starting_structure": "a calculated one from the Alexandria database"}, "ground_state": {"method": "r²SCAN+U", "program": "our DFT code", "energy_above_hull_meV_per_atom": 160, "magnetic_order": "ferrimagnetic"}, "notes_on_the_results": {"notes": ["The remaining notes are on the crystal's structure and ground state.", "The crystal's relaxation began in space group P1 with 24 atoms in the primitive cell, and ended within 0.03 Å of the higher symmetry of space group Cm.", "In rougher runs, whose k-points may differ, another magnetic order lies only 2.1 meV per Ni or Co atom above the one that is given, and has a gap in r²SCAN+U that is about 0.3 eV wider."]}, "run_times": {"this_property": ["Our DFT code, r²SCAN+U single point with Bader charges (24 atoms, 128 k-points, spin-polarised): 1.9 min on 16 vCPUs (AMD EPYC)."]}}